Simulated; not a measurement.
{"formula": "W2CoRh", "space_group": "P4/mmm", "property": "magnetic ground state among collinear orders", "method": {"name": "r²SCAN", "program": "dft", "known_error": "On metals of V to Ni other than oxides and halides in our tests, it told rightly whether a magnet has a net moment or is an antiferromagnet in 82 of 96, made strong magnets' net moments 14% too large on average, and gave moments to 13 of 22 that have no magnetic order. Its competing phases and elements may have used any of our builds. Put on one zero, their energies agreed within 0.13 meV per atom in nine of ten, but about one magnetic run in fifty ended in another state."}, "notes": ["The moments are spins alone, and a site's is that within a sphere whose radius is about 0.4 of its atom's shortest bond.", "The values with spin–orbit coupling rest on a further run, with no atom moved and the spins started along c. All the others leave it out.", "r²SCAN puts the magnetic metals Cr, Fe and Co too low in energy beside many of their compounds, so one that has been made can seem unstable, most of all where that element is among its competing phases.", "Plain r²SCAN's moments in the antiferromagnetic metals that we tested were about right where the measured ones are large, but 1 to 2 μB too high where those are about 2 μB or less. Plain r²SCAN also gives moments, small or large, to many metals that have no magnetic order."], "caution": "Some of these results are doubtful; see the notes after them.", "structure": {"cell": {"a": 2.718, "c": 7.55}, "sites": [["W", "2g", 0, 0, 0.2388], ["Co", "1c", 0.5, 0.5, 0], ["Rh", "1d", 0.5, 0.5, 0.5]], "relaxed_in": "r²SCAN", "starting_structure": "a calculated one from the Alexandria database"}, "values": {"magnetic_order": "antiferromagnetic", "kind_of_order_is_decided_in_this_method": true, "net_moment_μB_per_formula_unit": 0.0, "site_moments_μB": {"Co": [1.45, -1.45]}, "with_spin_orbit": {"sizes_of_spin_moments_μB": {"Co": 1.43}}, "without_it_on_the_same_k_points": {"sizes_of_spin_moments_μB": {"Co": 1.43}}, "list_of_orders": [{"order": "the ground state's order (spins opposed in all of the Co–Co pairs at 2.71 Å and all at 7.52 Å)", "energy_meV_per_magnetic_atom": -140}, {"order": "spins opposed in all of the Co–Co pairs at 2.71 Å and half at 7.52 Å", "energy_meV_per_magnetic_atom": -135}, {"order": "spins opposed in all of the Co–Co pairs at 2.71 Å and none at 7.52 Å", "energy_meV_per_magnetic_atom": -120}, {"order": "spins opposed in 3/4 of the Co–Co pairs at 2.71 Å and none at 7.52 Å", "energy_meV_per_magnetic_atom": -96}, {"order": "parallel spins (0.8 μB on Co)", "energy_meV_per_magnetic_atom": 0}]}, "ground_state": {"method": "r²SCAN", "program": "dft", "energy_above_hull_meV_per_atom": 95}, "notes_on_the_results": {"notes": ["By their coarse meshes of k-points, the list's energies can be several meV off.", "Spins are opposed in all of the Co–Co pairs at 2.72 Å and in none at 3.84 Å. The spins form alternating (111) layers, 1.9 Å apart.", "This is the lowest state found from 12 collinear starts. The list's distances and energies, per Co, are from rougher runs with fewer k-points, on the structure relaxed from parallel spins. With the two compared states relaxed and with the full k-points, this state lies 148 meV per Co below parallel spins. The list leaves out further states, from −68 up."]}}